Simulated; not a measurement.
{"formula": "Ta2O3(TeO3)2", "space_group": "P2_1/c", "property": "point defect", "of": {"defect": "Te on Ta's site", "site": ["Ta", "4e", 0.3671, 0.0042, 0.5986]}, "method": {"name": "r²SCAN supercell at one k-point, searched from several starting structures in PBEsol, relaxed in VASP, given its energies by single points in our DFT code, corrected for its size, and set against HSE06's band edges", "program": "VASP 6.6.1 for the supercells' structures, with our DFT code for their energies, our DFT code for the band edges and the permittivity, and pydefect 0.10.1 for the correction", "known_error": "This sort of defect wasn't checked systematically, but donors' levels deeper than 0.1 eV were 0.4 eV from measured ones on average, and anion vacancies' 0.6 eV; formation energies were 0.5 eV off for Schottky and Frenkel pairs, nearly all in halides, and a like calculation of neutral oxygen vacancies was 0.8 eV off. All those tests but the oxygen vacancies' had VASP's energies for the supercells, and not our DFT code's. The cells weren't relaxed again in our DFT code, which would usually change the energies only slightly."}, "notes": ["Only the nearest neighbours are listed, so longer bonds may be left out. In such a compound of Ta, HSE06's gap may be too wide as well as too narrow, and the levels' depths err with it. The edges' error also passes into the formation energies of charged states, and of those with a shallow or localised carrier.", "The remaining notes are on the crystal's structure and ground state.", "In a wide-gap oxide of Ti, V, Nb, Ta, Mo or W, the gap in r²SCAN is typically 0 to 15% below the measured edge of absorption, by our tests."], "structure": {"cell": {"a": 7.155, "b": 7.557, "c": 14.731, "beta": 102.78}, "sites": [["Ta", "4e", 0.0538, 0.2011, 0.9329], ["Ta", "4e", 0.3671, 0.0042, 0.5986], ["Te", "4e", 0.1292, 0.6367, 0.8162], ["Te", "4e", 0.461, 0.064, 0.8338], ["O", "2a", 0, 0, 0], ["O", "2d", 0.5, 0, 0.5], ["O", "4e", 0.0946, 0.5923, 0.6886], ["O", "4e", 0.1142, 0.0977, 0.3531], ["O", "4e", 0.1751, 0.6705, 0.0526], ["O", "4e", 0.2076, 0.196, 0.5439], ["O", "4e", 0.2771, 0.0487, 0.7202], ["O", "4e", 0.2845, 0.065, 0.9104], ["O", "4e", 0.3986, 0.657, 0.8327], ["O", "4e", 0.4803, 0.1914, 0.3284]], "relaxed_in": "r²SCAN", "starting_structure": "a measured one from the Crystallography Open Database"}, "values": {"host_band_gap_eV": 4.67, "stable_charges": [1, -1], "transition_levels": [{"charges": "+1/-1", "above_valence_band_eV": 2.77, "below_conduction_band_eV": 1.91}], "formation_energy_with_fermi_level_at_valence_band_top_eV": {"+1": -1.92, "0": 1.38, "-1": 3.61}, "formation_energy_with_fermi_level_in_mid_gap_eV": 0.41, "growth_for_these_energies": {"favours_the_defect": "most", "chemical_potentials_from_elements_at_0_K_eV": {"Te": -0.99, "Ta": -8.19}, "in_equilibrium_with": ["O₂ gas at 1000 K and 1 bar", "solid Ta₂Te₄O₁₃ (structure by analogy)"]}, "opposite_growth": {"chemical_potentials_from_elements_at_0_K_eV": {"Te": 0.0, "Ta": -6.68}, "in_equilibrium_with": ["elemental Te", "solid Ta₆O₁₃(TeO₃)₂ (structure by analogy)"], "adds_to_formation_energy_eV": 0.52}}, "ground_state": {"method": "r²SCAN", "program": "our DFT code", "energy_above_hull_meV_per_atom": 0, "magnetic_order": "none"}, "notes_on_the_results": {"notes": ["Charges from +1 to −1 were calculated, in a supercell of 104 atoms whose images lie 10.4 Å apart. There, at one mean-value k-point, away from Γ, VASP relaxed 13 defect structures with PBEsol, and then, with r²SCAN, the best at each charge that the defect held. A relaxation stops, often at its first step in the second functional, once it is predicted to gain under 4 meV more in the first or 8 meV in the second, and that gain is counted. One that runs out of steps may have up to 50 meV left. The size correction (after Kumagai and Oba) uses a static permittivity of 20 to 27 by axis. Of two sites it is on the one that is lowest at a charge of +1, by 0.16 eV in PBEsol. Its other charges were started only there, and on another site its levels may differ.", "Aligned by the mean electrostatic potential, HSE06's valence-band top lies 0.61 eV below r²SCAN's, and its conduction-band bottom 0.32 eV above r²SCAN's, whose gap is 3.74 eV with the supercell's settings. These values leave out spin–orbit coupling, which narrows the ground state's gap by 0.10 eV. Unless it is said below, a deep level stays put while those edges move, so its depth changes by that edge's shift.", "The formation energies and levels are from single points in our DFT code with r²SCAN, at the same k-point, on the structures that VASP relaxed: the perfect cell's and the defect's at charges of +1, 0 and −1. The elements' energies are our DFT code's too, as the chemical potentials are. The structures, the spins and the orbitals that decide which states count are VASP's. So are r²SCAN's own gap and band edges above.", "The level (+1/−1) takes more than one electron at once (negative U), and there the charge 0 lies 0.54 eV higher.", "At a charge of +1, it has 6 O at 1.87 to 1.98 Å, where Ta had 6 O at 1.90 to 2.10 Å. At a charge of −1, it has 4 O at 1.92 to 2.08 Å, where Ta had 6 O at 1.90 to 2.10 Å (of which 2 O are now 2.46 to 2.77 Å away), and one O atom has moved 0.9 Å away from the defect's site.", "O₂ is taken as no richer than at 1000 K and 1 bar, and all else is at 0 K. With the Fermi level less than 1.92 eV above the valence-band top, or less than 1.06 eV below the conduction-band bottom, its energy is below zero, so it would form until it had pushed the Fermi level back."]}, "run_times": {"this_property": ["Our DFT code, r²SCAN single point (52 atoms, 18 k-points): 15 s on 16 vCPUs (Intel Xeon).", "Our DFT code, HSE06 single point with band energies (52 atoms, 8 k-points, bands at 2 k-points): 2.1 min on 32 vCPUs (AMD EPYC).", "Our DFT code, r²SCAN single point with band energies (52 atoms, 24 k-points, bands at 4 k-points): 11 s on 16 vCPUs (AMD EPYC).", "Our DFT code, r²SCAN DFPT Γ-point phonons, permittivity and Born charges with their ground state (52 atoms, 18 k-points, further k-points of its own for the field's response): 2.8 min on 16 vCPUs (AMD EPYC).", "pydefect, finite-size charge corrections, 12 runs: 1 to 2 s each on 4 vCPUs (AMD EPYC), summing to 21 s.", "Our DFT code, r²SCAN single point, 4 runs (104 atoms, 1 k-point): from 70 s to 2.4 min (spin-polarised) on 4 vCPUs (Intel Xeon), summing to 6.1 min.", "Its runs, timed or not, include those on the perfect crystal, and any on an element, but not those behind its hull of competing phases."]}}